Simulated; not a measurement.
{"formula": "TaNiGa", "space_group": "F-43m", "property": "surface energy and band edges", "of": {"face": "(1 0 0)", "terminations": ["Ni, with TaGa at 1.42 Å beneath it as cut", "TaGa, with Ni at 1.43 Å beneath it as cut"]}, "method": {"name": "r²SCAN on a slab, with HSE06 for the band edges that are marked so", "program": "dft", "known_error": "In our tests on ten faces, ionisation energies were on average 0.4 eV off in HSE06 and 0.8 in r²SCAN, and up to 1.1 and 1.7 too low (MgO), and seven faces' affinities 0.3 and 0.4 eV off on average, and up to 0.9 and 1.2; the surface energy is untested."}, "notes": ["The slab has no spin, so any moment that Ni would take up at the face is left out.", "The band edges given are the crystal's own.", "The surface stress is rough: in our test on one face of a metal, it went from 0.8 to 1.9 N/m with the mesh and the thickness.", "The cut breaks 12.3 Ni–Ga (2.47 Å), 12.3 Ta–Ga (2.85 Å) and 12.3 Ta–Ni (2.47 Å) bonds per nm², for the two new faces together.", "The slab's two sides differ, so its energy and stress are their means, and any pair of numbers is in the order of the terminations.", "The slab is bare and stoichiometric. A learned potential (PET-OMat) chose its cut and starting positions, from which r²SCAN relaxed it, with its middle held. A reconstruction may have been missed.", "The remaining notes are on the crystal's structure and ground state.", "In an intermetallic compound, boride, carbide or silicide of a transition metal, the gap in r²SCAN can be too wide as well as too narrow.", "With spin–orbit coupling a gap in r²SCAN is usually too narrow, so it needn't be nearer the real one than the gap without."], "caution": "Some of these results are doubtful; see the notes after them.", "values": {"mean_surface_energy_J_per_m2": 2.65, "ionisation_energy_eV": [4.88, 4.74], "electron_affinity_eV": [4.34, 4.2], "ionisation_energy_hse06_eV": [4.81, 4.73], "electron_affinity_hse06_eV": [4.35, 4.27], "work_function_eV": [4.4, 4.26], "mean_tensile_surface_stress_averaged_over_directions_N_per_m": 2.6, "outer_atoms_move_out_from_slab_middle_A": [{"Ni": -0.09}, {"Ta": -0.18, "Ga": 0.04}]}, "structure": {"cell": {"a": 5.699}, "sites": [["Ta", "4a", 0, 0, 0], ["Ni", "4c", 0.25, 0.25, 0.25], ["Ga", "4b", 0.5, 0.5, 0.5]], "relaxed_in": "r²SCAN", "starting_structure": "a calculated one from the Alexandria database", "slab": {"atoms": 42, "thickness_A": 19.9, "surface_cell": {"a": 5.7, "b": 5.7, "gamma": 90.0}}}, "ground_state": {"method": "r²SCAN", "program": "dft", "energy_above_hull_meV_per_atom": 0, "magnetic_order": "none"}, "notes_on_the_results": {"notes": ["Relaxing doubles the face's cell.", "The slab has next to no gap, because its faces have states of their own or charge passes between them. Moments or a larger reconstruction could open a gap and lower the energy.", "HSE06 was run on a mesh that is coarse for a slab with no gap, so its band edges are less sure.", "The values leave out spin–orbit coupling, which takes the crystal's gap from 0.54 to 0.37 eV, and can move both band edges."]}, "run_times": {"this_property": ["The learned potential PET-OMat, first guess at the structure, which DFT may not use (3 atoms): 7 s on 4 vCPUs (AMD EPYC).", "The learned potential PET-OMat, screening and relaxations of candidate slabs, 4 runs (at most 128 atoms): from 25 s (1 face) to 95 s (7 faces) on 16 vCPUs (AMD EPYC), summing to 3.1 min.", "r²SCAN single point, 12 runs: from 19 s (3 atoms, 539 k-points) to 2.3 min (3 atoms, 4,256 k-points) on 4 vCPUs (Intel Xeon), summing to 12 min.", "r²SCAN single point, 15 runs: from 17 s (21 atoms, 196 k-points, cell with vacuum) to 4.5 min (72 atoms, 70 k-points, cell with vacuum) on 16 vCPUs, summing to 23 min.", "r²SCAN relaxation in a fixed cell, 8 runs (cell with vacuum): from 18 s (30 atoms, 16 k-points, 5 steps) to 5.8 min (66 atoms, 36 k-points, 4 steps) on 16 vCPUs (Intel Xeon), summing to 11 min.", "r²SCAN single point with band energies (42 atoms, 25 k-points, bands at 24 k-points, cell with vacuum): 59 s on 16 vCPUs (Intel Xeon).", "r²SCAN single point with band energies (3 atoms, 7×7×7 k-mesh, bands at 1 k-point): 8 s on 4 vCPUs (Intel Xeon).", "HSE06 single point with band energies (3 atoms, 7×7×7 k-mesh, bands at 2 k-points): 16 s on 16 vCPUs (Intel Xeon).", "HSE06 single point, 3 runs (cell with vacuum): from 68 s (24 atoms, 20 k-points) to 3.3 min (48 atoms, 10 k-points) on 16 vCPUs, summing to 6.2 min.", "Together these used 13 vCPU-hours.", "These runs were for 6 cuts of its faces together."]}}